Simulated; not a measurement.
{"formula": "UNI", "space_group": "P4/nmm", "property": "one free layer's structure and bands, and the energy to peel it off the crystal", "method": {"name": "r²SCAN+rVV10", "program": "dft", "known_error": "Layers with moments or a Hubbard U are all but untested against measurement, and in our tests of r²SCAN+rVV10 on others its exfoliation energies lay within the wide scatter of measurements for three crystals and 35% under the one measurement for a fourth, and of gapless layers only graphene has been compared, whose work function it put 0.3 eV too low."}, "notes": ["The layer's values leave out spin–orbit coupling.", "The free layer keeps the order of spins that it has within the crystal, and no other was tried.", "Without a Hubbard U, r²SCAN can turn an insulating oxide or halide with moments into a metal, so the real layer may have a gap.", "With f moments and little or no gap, the free layer can settle with other f orbitals filled than the crystal has, which isn't checked directly, and which probably made an exfoliation energy about 75% too large in one test.", "The shortest contact between the crystal's layers is I–I.", "The layer was relaxed with about 14 Å of vacuum between its images, keeping its symmetry, and wasn't tested for distortions or unstable vibrations. Its cell is converged to about 0.3% by its stress, with any steps made between relaxations in fixed cells.", "The space group and the ground state are the bulk crystal's, as are the sizes of the errors in the later notes, though their warnings about the method hold for the layer too.", "The remaining notes are on the crystal's structure and ground state.", "A partly filled 5f shell has several states in r²SCAN, and a calculation can end in one that is up to 0.1 eV per atom above the lowest, with another gap and another ranking of the magnetic orders. In our tests against measurement, r²SCAN bound U₂N₃ too strongly, by 0.12 to 0.15 eV per atom, though it had UN's formation energy right.", "The ground state's moments on uranium are the spins alone, without the orbital moments that spin–orbit coupling brings. The real moments on uranium, and their order, may be quite different, or they may vanish.", "r²SCAN+rVV10 can give a metal moments that are too large, or that the real one lacks, and can choose the wrong order."], "caution": "The crystal's structure or ground state is in some doubt; see the notes after the results.", "structure": {"free_layer": {"layer_group_in_its_standard_setting": "p4/nmm", "cell": {"a": 3.909, "b": 3.909, "gamma": 90.0}, "columns": ["element", "x", "y", "height_Å", "moment_within_its_sphere_μB"], "atoms": [["U", 0.5, 0.5, -1.147, 1.61], ["U", 0.0, 0.0, 1.147, 1.61], ["N", 0.0, 0.5, 0.0, -0.13], ["N", 0.5, 0.0, 0.0, -0.13], ["I", 0.0, 0.0, -3.127, -0.01], ["I", 0.5, 0.5, 3.127, -0.01]], "relaxed_in": "r²SCAN+rVV10"}, "bulk_crystal": {"origin_choice": 2, "cell": {"a": 3.909, "c": 9.418}, "sites": [["U", "2c", 0.25, 0.25, 0.1218], ["N", "2a", 0.75, 0.25, 0], ["I", "2c", 0.25, 0.25, 0.669]], "relaxed_in": "r²SCAN+rVV10", "starting_structure": "a measured one from the Crystallography Open Database"}}, "values": {"exfoliation_energy_meV_per_Å2": 18.5, "exfoliation_energy_meV_per_atom": 47, "layer_band_gap_eV": 0.0, "layer_states_at_fermi_level_per_eV_per_atom": 0.49, "layer_gap_of_one_spin_eV": 2.95, "layer_work_function_eV": 4.45, "layer_magnetic_order": "ferromagnetic", "layer_net_moment_μB_per_formula_unit": 2.0, "layer_thickness_between_outermost_nuclei_Å": 6.25, "layer_strain_when_freed_percent": 0.0, "layer_spacing_in_the_crystal_Å": 9.42, "shortest_contact_between_layers_Å": 4.22}, "ground_state": {"method": "r²SCAN+rVV10", "program": "dft", "energy_above_hull_meV_per_atom": 0, "magnetic_order": "ferromagnetic", "kind_of_order_is_decided_in_this_method": false}, "notes_on_the_results": {"notes": ["The layer is a half-metal, whose Fermi level lies in the gap of one spin.", "The remaining notes are on the crystal's structure and ground state.", "The magnetic order is undecided, since the lowest states are too close to rank with confidence.", "r²SCAN puts the filled 5f levels of uranium too high and the empty ones too low, which can close a gap, and then makes its magnetic order unreliable. Such salts are usually insulators, so the real crystal may well have a gap.", "Spin–orbit coupling takes the ground state's density of states at the Fermi level from 0.48 to 0.37 per eV per atom."]}, "run_times": {"this_property": ["r²SCAN+rVV10 single point, 2 runs (6 atoms, 1,372 k-points, spin-polarised): 45 s to 7.5 min each on 16 vCPUs (AMD EPYC).", "r²SCAN+rVV10 single point, 2 runs (6 atoms, 196 k-points, spin-polarised, cell with vacuum): 74 s each on 4 vCPUs (AMD EPYC).", "r²SCAN+rVV10 relaxation in a fixed cell, 2 runs (6 atoms, 196 k-points, spin-polarised, cell with vacuum, 4 steps): 47 to 48 s each on 16 vCPUs (AMD EPYC).", "r²SCAN+rVV10 single point with band energies (6 atoms, 196 k-points, bands at 96 k-points, spin-polarised, cell with vacuum): 30 s on 16 vCPUs (AMD EPYC).", "r²SCAN+rVV10 single point with band energies (6 atoms, 196 k-points, bands at 6 k-points, spin-polarised, cell with vacuum): 76 s on 4 vCPUs (AMD EPYC).", "Together these used 3.0 vCPU-hours."]}}